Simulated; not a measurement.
{"formula": "La12Co6Ni", "space_group": "Im-3", "property": "magnetic moments under pressure", "method": {"name": "r²SCAN, from cells of slightly less and more volume with the shape and atoms relaxed, at 0 K", "program": "dft", "known_error": "In our tests of r²SCAN on three strongly magnetic metals, the net moment's fall with pressure was within 12% of the measured one in two of them, but three times too small in YFe₂, and in 29 crystals whose d ln m/d ln V was 1 or more, another meta-GGA found no magnetic order in half, and typically differed by a factor of two in the rest."}, "notes": ["The remaining notes are on the crystal's structure and ground state.", "r²SCAN puts the magnetic metals Cr, Fe and Co too low in energy beside many of their compounds, so one that has been made can seem unstable, most of all where that element is among its competing phases.", "r²SCAN can give a metal moments that are too large, or that the real one lacks, and can choose the wrong order."], "caution": "Some of these results are doubtful; see the notes after them.", "structure": {"cell": {"a": 10.051}, "sites": [["La", "24g", 0, 0.1893, 0.3047], ["Co", "12e", 0.1135, 0, 0.5], ["Ni", "2a", 0, 0, 0]], "relaxed_in": "r²SCAN", "starting_structure": "a guess, made by putting other elements into a known structure and scaling its cell"}, "values": {"log_moment_slope_with_log_volume": 2.57, "hydrostatic_bulk_modulus_GPa": 36.6}, "ground_state": {"method": "r²SCAN", "program": "dft", "energy_above_hull_meV_per_atom": 130, "magnetic_order": "ferrimagnetic", "kind_of_order_is_decided_in_this_method": false}, "notes_on_the_results": {"notes": ["With 2% less and more volume (steps of 0.02 in ln V), and the shape and atoms relaxed, in the same magnetic order, the pressure changes by +0.76 and −0.70 GPa, which is a bulk modulus of 36.6 GPa.", "The integral of the spin density's size, which is 0.48 μB per atom, changes by −5.05% when squeezed and by +5.24% when stretched, so d ln m/d ln V is 2.57. The net moment changes by −0.003 and +0.002 μB per formula unit.", "Its elastic constants didn't settle whether the structure is mechanically stable, and these results are for it with its symmetry kept.", "The remaining notes are on the crystal's structure and ground state.", "The magnetic order is undecided, since the lowest states are too close to rank with confidence.", "A non-collinear magnetic order, of which none was calculated, is likely to be lower."]}, "run_times": {"this_property": ["r²SCAN relaxation in a fixed cell, 8 runs (19 atoms, 6×6×6 k-mesh, spin-polarised): from 2.5 min (2 steps) to 9.7 min (5 steps) on 16 vCPUs (Intel Xeon), summing to 41 min."]}}